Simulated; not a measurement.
{"formula": "Cs3Ce3SnSe8", "space_group": "R-3m", "property": "plasma frequency and Fermi velocity", "method": {"name": "r²SCAN+rVV10", "program": "The DFT code and BoltzTraP2 26.3.1", "known_error": "In our tests on 28 metals, its plasma frequencies missed the measured ones by 13% in the median and were mostly too high, most of all in the magnets Fe and FeSn, at 1.7 and 2.6 times the measured."}, "notes": ["BoltzTraP2 interpolated the bands from 2635 irreducible k-points. The sums over the Fermi surface are at 300 K, without spin–orbit coupling. The plasma frequency is Drude's, unscreened. All electrons are taken to have one mean free path λ, which isn't calculated. Correlations that make electrons heavier are left out.", "These are the figures of the magnetic order that is given, and can change much with that order.", "Where Ce's 4f states lie at the Fermi level, their correlation can make the real velocity and plasma frequency far lower.", "The remaining notes are on the crystal's structure and ground state.", "r²SCAN leaves the 4f electron of trivalent Ce at the Fermi level, which can make an insulator a metal. A partly filled 4f shell has several states in r²SCAN, and a calculation can end in one that is up to 0.1 eV per atom above the lowest.", "r²SCAN+rVV10 can give a metal moments that are too large, or that the real one lacks, and can choose the wrong order."], "caution": "The crystal's structure or ground state is in some doubt; see the notes after the results.", "values": {"plasma_frequency_eV": 1.19, "rms_fermi_velocity_1e5_m_per_s": 1.22, "resistivity_times_mean_free_path_1e-16_ohm_m2": 124, "lowest_plasma_frequency_eV": 0.21, "highest_plasma_frequency_eV": 1.44, "resistivity_times_mean_free_path_along_best_axis_1e-16_ohm_m2": 83.7, "resistivity_times_mean_free_path_along_worst_axis_1e-16_ohm_m2": null, "spin_polarisation_of_current_percent": -37}, "structure": {"cell": {"a": 8.544, "c": 25.35}, "sites": [["Cs", "9d", 0.5, 0, 0.5], ["Ce", "9e", 0.5, 0, 0], ["Sn", "3a", 0, 0, 0], ["Se", "6c", 0, 0, 0.27], ["Se", "18h", 0.1725, 0.8275, 0.6056]], "relaxed_in": "r²SCAN+rVV10", "starting_structure": "a calculated one from the Alexandria database"}, "ground_state": {"method": "r²SCAN+rVV10", "program": "dft", "energy_above_hull_meV_per_atom": 51, "magnetic_order": "ferromagnetic", "kind_of_order_is_decided_in_this_method": false}, "notes_on_the_results": {"notes": ["The plasma frequency is 1.44 eV in the ab plane and 0.21 along c, with a root mean square of 1.19.", "The resistivity times λ is 83.7 × 10⁻¹⁶ Ω m² in the ab plane and 3100 along c, with a harmonic mean of 124. A product of over 999 isn't given as a value, since it is only rough, and the k-mesh's noise can make it far too low.", "The mean plasma frequency is 0.67 eV for the majority spin and 0.98 eV for the minority spin, which add in squares. In these sums the two spins have 1.23 and 0.05 states per eV and atom, with root-mean-square velocities of 0.70 and 5.09 × 10⁵ m/s. With one relaxation time, the current's spin polarisation is 37%, in favour of the minority spin.", "The remaining notes are on the crystal's structure and ground state.", "The magnetic order is undecided, since the lowest states are too close to rank with confidence.", "The ground state's Fermi level lies about 0.4 eV below a gap of about 0.4 eV, with 2 holes between them for every 15 atoms."]}, "run_times": {"this_property": ["r²SCAN+rVV10 single point with band energies, 15 runs (15 atoms, 196 k-points, spin-polarised): from 5.3 min (bands at 28 k-points) to 12 min (bands at 338 k-points) on 16 vCPUs (Intel Xeon), summing to 2.1 h.", "BoltzTraP2, band interpolation and Boltzmann transport, 6 runs (15 atoms, 5 bands): from 2 s (28 irreducible k-points) to 53 s (2,635 irreducible k-points) on 4 vCPUs (AMD EPYC), summing to 72 s.", "Together these used 34 vCPU-hours."]}}